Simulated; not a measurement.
{"series": "Single impacts of Ar on hydroxylated monoclinic HfO₂(-111), with 2.3 terminal OH and 2.3 bridging OH per nm², along the normal, aimed at point 1 of an evenly scattered sequence", "what_changes": "the impact's energy", "about": "These values are gathered from the members' own records, and the series may have further members that aren't given here. A pair of members is compared in the methods that have both. The methods disagree on it if two put it in opposite orders, each by more than any stated margin, and it's otherwise too close to tell if one is within that margin. Signs are counted likewise. A percentage is null where the mean size is within the margin. Agreement between methods doesn't show that they're right.", "quantities": [{"quantity": "the projectile's greatest depth beneath the host's highest atom, in Å", "methods_and_checks": ["Each value is from one trajectory of a neutral atom into a slab at rest, by Born–Oppenheimer dynamics in VASP in the functional that is named. It hasn't been checked against measurements."], "members": [{"member": "25 eV", "note": "Its own record lists a doubt.", "r²SCAN": 1.16}, {"member": "50 eV", "note": "Its own record lists a doubt.", "r²SCAN": 3.13}]}, {"quantity": "the greatest kinetic energy of any of the slab's atoms, in eV", "methods_and_checks": ["Each value is from one trajectory of a neutral atom into a slab at rest, by Born–Oppenheimer dynamics in VASP in the functional that is named. It hasn't been checked against measurements."], "members": [{"member": "25 eV", "note": "Its own record lists a doubt.", "r²SCAN": 6.76}, {"member": "50 eV", "note": "Its own record lists a doubt.", "r²SCAN": 12.6}]}, {"quantity": "the potential energy at the step with the greatest force on the projectile, in eV", "methods_and_checks": ["Single points in VASP on structures from one r²SCAN trajectory for each member, counted from the slab at rest and the projectile far away. All the methods share those structures, and what an impact leaves is partly chance, so their agreement doesn't make a jump between members a trend. No such energy has been checked against a measurement."], "members": [{"member": "25 eV", "note": "Its own record lists a doubt.", "r²SCAN": 13.21, "r²SCAN+rVV10": 12.97, "PBEsol": 12.38, "RPBE": 14.11, "HSE06": 13.24}, {"member": "50 eV", "note": "Its own record lists a doubt.", "r²SCAN": 22.17, "r²SCAN+rVV10": 21.93, "PBEsol": 20.96, "RPBE": 23.02}], "agreement": {"margin": 0.2, "all methods": {"on_each_member's_sign": {"agree": 2, "disagree": 0}, "on_each_pair's_order": {"agree": 1, "disagree": 0}}, "r²SCAN+rVV10 against r²SCAN": {"on_each_member's_sign": {"agree": 2, "disagree": 0}, "on_each_pair's_order": {"agree": 1, "disagree": 0}, "mean_difference": -0.24, "mean_absolute_difference_as_percent_of_the_mean_size": 1.4, "mean_absolute_difference_in_changes_between_members_as_percent_of_their_mean_size": 0.0}, "PBEsol against r²SCAN": {"on_each_member's_sign": {"agree": 2, "disagree": 0}, "on_each_pair's_order": {"agree": 1, "disagree": 0}, "mean_difference": -1.02, "mean_absolute_difference_as_percent_of_the_mean_size": 5.8, "mean_absolute_difference_in_changes_between_members_as_percent_of_their_mean_size": 4.2}, "RPBE against r²SCAN": {"on_each_member's_sign": {"agree": 2, "disagree": 0}, "on_each_pair's_order": {"agree": 1, "disagree": 0}, "mean_difference": 0.875, "mean_absolute_difference_as_percent_of_the_mean_size": 4.9, "mean_absolute_difference_in_changes_between_members_as_percent_of_their_mean_size": 0.6}}}, {"quantity": "the lasting energy of the relaxed slab and of all that left it, in eV", "methods_and_checks": ["Single points in VASP on structures from one r²SCAN trajectory for each member, counted from the slab at rest and the projectile far away. All the methods share those structures, and what an impact leaves is partly chance, so their agreement doesn't make a jump between members a trend. No such energy has been checked against a measurement. The periodic cells are small, which can change what leaves and the damage. Such cells were tested against much larger ones with Ar, on a learned potential. Where either cell lost an atom off its top, both lost as many in about 70%. The counts of broken bonds differed by 28% of their mean. Bonds are judged by distance."], "members": [{"member": "25 eV", "note": "Its own record lists a doubt.", "r²SCAN": 0.2, "r²SCAN+rVV10": 0.19, "PBEsol": 0.25, "RPBE": 0.22}, {"member": "50 eV", "note": "Its own record lists a doubt.", "r²SCAN": 1.0, "r²SCAN+rVV10": 1.02, "PBEsol": 1.12, "RPBE": 0.94}], "agreement": {"margin": 0.3, "all methods": {"on_each_member's_sign": {"agree": 1, "disagree": 0, "too_close_to_tell": 1}, "on_each_pair's_order": {"agree": 1, "disagree": 0}}, "r²SCAN+rVV10 against r²SCAN": {"on_each_member's_sign": {"agree": 1, "disagree": 0, "too_close_to_tell": 1}, "on_each_pair's_order": {"agree": 1, "disagree": 0}, "mean_difference": 0.005, "mean_absolute_difference_as_percent_of_the_mean_size": 2.5, "mean_absolute_difference_in_changes_between_members_as_percent_of_their_mean_size": 3.8}, "PBEsol against r²SCAN": {"on_each_member's_sign": {"agree": 1, "disagree": 0, "too_close_to_tell": 1}, "on_each_pair's_order": {"agree": 1, "disagree": 0}, "mean_difference": 0.085, "mean_absolute_difference_as_percent_of_the_mean_size": 14.2, "mean_absolute_difference_in_changes_between_members_as_percent_of_their_mean_size": 8.8}, "RPBE against r²SCAN": {"on_each_member's_sign": {"agree": 1, "disagree": 0, "too_close_to_tell": 1}, "on_each_pair's_order": {"agree": 1, "disagree": 0}, "mean_difference": -0.02, "mean_absolute_difference_as_percent_of_the_mean_size": 6.7, "mean_absolute_difference_in_changes_between_members_as_percent_of_their_mean_size": 10.0}}}]}